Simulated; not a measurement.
{"formula": "CuPO3", "space_group": "R-3", "property": "effective masses", "method": {"name": "r²SCAN without spin–orbit coupling or phonons, as the bare bands' conductivity masses, averaged over each edge's carriers at 300 K", "program": "The DFT code and BoltzTraP2 26.3.1", "known_error": "We have no test on bands as narrow as its holes', whose masses depend strongly on the functional, and whose real carriers often hop as small polarons, while in our tests the electrons' masses of 12 semiconductors were 8% off HSE06's."}, "notes": ["A carrier's mass is the harmonic mean over directions.", "The distance to the next band is the least at one k-point, among the states within 0.1 eV of the edge.", "A density-of-states mass gives the effective density of states at 300 K, and can lie under the conductivity mass where a band isn't parabolic.", "Values are capped at 50 mₑ. A heavier mass is only rough, and the interpolation's noise can make it far too light.", "Coordinates of k are in the reciprocal axes of the conventional cell.", "The remaining notes are on the crystal's structure and ground state.", "r²SCAN binds monovalent Cu in oxides too weakly against divalent Cu and the metal, by about 0.1 eV for each Cu atom in our test against measurement. So it makes Cu₂O unstable against CuO and Cu, though the real one is stable.", "r²SCAN puts Cu's and Ag's filled d levels too high, so such a compound's gap is typically 0.8 to 1.5 eV too narrow, and can close."], "caution": "The crystal's structure or ground state is in some doubt; see the notes after the results.", "structure": {"cell": {"a": 16.669, "c": 5.745}, "sites": [["Cu", "18f", -0.0236, 0.3872, -0.0188], ["P", "18f", 0.0514, 0.2005, -0.0112], ["O", "18f", 0.0406, 0.2406, 0.7676], ["O", "18f", 0.0423, 0.8881, 0.9282], ["O", "18f", 0.0919, 0.2614, 0.1968]], "relaxed_in": "r²SCAN", "starting_structure": "a calculated one from the Materials Project"}, "values": {"electron_mass_mₑ": 0.97, "electron_masses_by_direction_mₑ": {"in the ab plane": 0.89, "along c": 1.2}, "electron_density_of_states_mass_mₑ": 0.95, "effective_density_of_conduction_states_at_300_K_per_cm3": 2.3e+19, "conduction_bottom_at": "Γ", "distance_to_the_next_conduction_band_eV": 0.67, "hole_mass_mₑ": 29, "hole_masses_by_direction_mₑ": {"in the ab plane": "over 50", "along c": 12}, "hole_density_of_states_mass_mₑ": 25, "effective_density_of_valence_states_at_300_K_per_cm3": 3.2e+21, "valence_top_at": "zone-boundary point k = (0, 1, 0.5)", "distance_to_the_next_valence_band_eV": 0.0}, "ground_state": {"method": "r²SCAN", "program": "dft", "energy_above_hull_meV_per_atom": 73, "magnetic_order": "none"}, "notes_on_the_results": {"notes": ["Holes, whose edge lies at the zone-boundary point k = (0, 1, 0.5): 120 mₑ in the ab plane and 11.7 along c, with a harmonic mean of 29.3. Their density-of-states mass, with all bands and valleys, is 25.1 mₑ. Two bands meet at the edge, to within 5 meV.", "The remaining notes are on the crystal's structure and ground state.", "The crystal's relaxation moved far from the starting structure."]}, "run_times": {"this_property": ["r²SCAN single point with band energies, 5 runs (30 atoms, 28 k-points): from 9 s (bands at 22 k-points) to 75 s (bands at 320 k-points) on 16 vCPUs (AMD EPYC), summing to 3.2 min.", "BoltzTraP2, band interpolation and Boltzmann transport (30 atoms, 5 bands, 296 irreducible k-points): 3 s on 4 vCPUs (AMD EPYC).", "Together these used 51 vCPU-minutes."]}}